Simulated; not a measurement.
{"formula": "V2FeAl", "space_group": "I4/mmm", "property": "plasma frequency and Fermi velocity", "method": {"name": "r²SCAN", "program": "The DFT code and BoltzTraP2 26.3.1", "known_error": "In our tests on 28 metals, its plasma frequencies missed the measured ones by 13% in the median and were mostly too high, most of all in the magnets Fe and FeSn, at 1.7 and 2.6 times the measured."}, "notes": ["BoltzTraP2 interpolated the bands from 180 irreducible k-points. The sums over the Fermi surface are at 300 K, without spin–orbit coupling. The plasma frequency is Drude's, unscreened. All electrons are taken to have one mean free path λ, which isn't calculated. Correlations that make electrons heavier are left out.", "These are the figures of the magnetic order that is given, and can change much with that order.", "The remaining notes are on the crystal's structure and ground state.", "r²SCAN puts the magnetic metals Cr, Fe and Co too low in energy beside many of their compounds, so one that has been made can seem unstable, most of all where that element is among its competing phases.", "r²SCAN can give a metal moments that are too large, or that the real one lacks, and can choose the wrong order."], "structure": {"cell": {"a": 4.194, "c": 12.006}, "sites": [["V", "4c", 0, 0.5, 0], ["V", "4e", 0, 0, 0.1302], ["Fe", "4d", 0, 0.5, 0.25], ["Al", "4e", 0, 0, 0.368]], "relaxed_in": "r²SCAN", "starting_structure": "a calculated one from the Alexandria database"}, "values": {"plasma_frequency_eV": 2.63, "rms_fermi_velocity_1e5_m_per_s": 2.41, "resistivity_times_mean_free_path_1e-16_ohm_m2": 19.1, "lowest_plasma_frequency_eV": 2.01, "highest_plasma_frequency_eV": 2.89, "resistivity_times_mean_free_path_along_best_axis_1e-16_ohm_m2": 16.1, "resistivity_times_mean_free_path_along_worst_axis_1e-16_ohm_m2": 30.6, "spin_polarisation_of_current_percent": 51}, "ground_state": {"method": "r²SCAN", "program": "dft", "energy_above_hull_meV_per_atom": 59, "magnetic_order": "ferrimagnetic"}, "notes_on_the_results": {"notes": ["The plasma frequency is 2.89 eV in the ab plane and 2.01 along c, with a root mean square of 2.63.", "The resistivity times λ is 16.1 × 10⁻¹⁶ Ω m² in the ab plane and 30.6 along c, with a harmonic mean of 19.1.", "The mean plasma frequency is 2.29 eV for the majority spin and 1.30 eV for the minority spin, which add in squares. In these sums the two spins have 0.26 and 0.34 states per eV and atom, with root-mean-square velocities of 3.16 and 1.59 × 10⁵ m/s. With one relaxation time, the current's spin polarisation is 51%, in favour of the majority spin."]}, "run_times": {"this_property": ["r²SCAN single point with band energies, 3 runs (8 atoms, 800 k-points, spin-polarised): from 10 s (bands at 87 k-points) to 19 s (bands at 320 k-points) on 16 vCPUs (AMD EPYC), summing to 44 s.", "BoltzTraP2, band interpolation and Boltzmann transport, 2 runs (8 atoms): 4 s (11 bands, 180 irreducible k-points) and 5 s (12 bands, 87 irreducible k-points) on 4 vCPUs (AMD EPYC).", "Together these used 12 vCPU-minutes."]}}